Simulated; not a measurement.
{"formula": "LaPdAl3", "space_group": "Pnma", "property": "relaxed structure and formation energy", "method": {"name": "r²SCAN", "program": "dft", "known_error": "On alloys and other crystals with few anions or none in our tests, it missed measured formation enthalpies by 0.05 eV per atom and volumes by 1.5% on average. Its competing phases and elements may have used any of our builds. Put on one zero, their energies agreed within 0.13 meV per atom in nine of ten, but about one magnetic run in fifty ended in another state."}, "notes": ["The hull is built from a list of measured and predicted phases of these elements, in the same method. Most of those were relaxed by a learned potential and then loosely by DFT, which in a few left the potential's cell as it was.", "In our tests the cohesive energies of 22 transition metals missed by 0.4 eV per atom on average, and a compound carries its elements' errors in proportion.", "The states at the Fermi level are averaged over about 0.1 eV.", "A label such as Al1 counts that element's sites, in the structure's order.", "The formation energy is relative to double hcp La, fcc Pd (ferromagnetic in r²SCAN, unlike the real metal; the moments lower that metal by about 10 meV per Pd atom) and fcc Al."], "values": {"formation_energy_eV_per_atom": -0.7, "energy_above_hull_meV_per_atom": 47, "cohesive_energy_eV_per_atom": 4.46, "band_gap_eV": 0.0, "states_at_fermi_level_per_eV_per_atom": 0.37, "unenhanced_sommerfeld_coefficient_mJ_per_K2_per_mol_of_atoms": 0.88, "density_g_per_cm3": 5.37, "volume_Å3_per_atom": 20.19, "magnetic_order": "none", "dimensions_of_bonding": 3, "is_polar": false, "nearest_neighbours_Å": {"Pd–Al": 2.43, "La–Al": 3.17}, "neighbours": {"La": "11 Al at 3.17 to 3.79 Å, 2 Pd at 3.33 Å and 2 La at 3.77 Å", "Pd": "7 Al at 2.43 to 2.63 Å and 2 La at 3.33 Å", "Al1": "3 Pd (1 at 2.59 and 2 at 2.61 Å), 6 Al at 2.71 to 3.12 Å and 3 La (2 at 3.17 and 1 at 3.38 Å)", "Al2": "2 Pd at 2.63 Å, 6 Al at 2.71 to 3.09 Å and 4 La (2 at 3.18, 1 at 3.56 and 1 at 3.79 Å)", "Al3": "2 Pd at 2.43 and 2.50 Å (158° apart), 6 Al (2 at 3.02, 2 at 3.09 and 2 at 3.12 Å) and 4 La (2 at 3.36, 1 at 3.41 and 1 at 3.45 Å) [distorted cuboctahedron]"}, "lowest_mixture_of_other_formulas": [{"formula": "La2PdAl7", "space_group": "I4_1md", "share_of_atoms": 0.4, "formation_energy_eV_per_atom": -0.611, "structure_is_by_analogy": true}, {"formula": "LaPd2Al3", "space_group": "P6/mmm", "share_of_atoms": 0.36, "formation_energy_eV_per_atom": -0.877, "structure_is_from": "the Materials Project"}, {"formula": "La3Pd2Al7", "space_group": "R-3m", "share_of_atoms": 0.24, "formation_energy_eV_per_atom": -0.714, "structure_is_from": "Alexandria"}], "energy_above_that_mixture_meV_per_atom": 31}, "structure": {"cell": {"a": 8.466, "b": 4.294, "c": 11.108}, "sites": [["La", "4c", 0.1825, 0.25, 0.0132], ["Pd", "4c", 0.0989, 0.25, 0.3557], ["Al", "4c", 0.0591, 0.25, 0.5871], ["Al", "4c", 0.3588, 0.25, 0.7226], ["Al", "4c", 0.3788, 0.25, 0.2853]], "relaxed_in": "r²SCAN", "before_relaxation": {"source": "a guess, made by putting other elements into a known structure and scaling its cell", "space_group": "Pnma", "cell": {"a": 8.576, "b": 4.276, "c": 11.106}, "sites": [["La", "4c", 0.1913, 0.25, 0.0093], ["Pd", "4c", 0.1, 0.25, 0.3553], ["Al", "4c", 0.0643, 0.25, 0.5873], ["Al", "4c", 0.361, 0.25, 0.7122], ["Al", "4c", 0.3889, 0.25, 0.3051]]}}, "notes_on_the_results": {"notes": ["DFT reaches this structure both by itself and after a learned potential has taken the relaxation's first steps. No distortion of lower symmetry was looked for, except any that an order of spins or orbitals brings, so the crystal may be unstable against one.", "The crystal lies 47 meV per atom above another structure of this formula, one from Alexandria in space group I4mm. That structure has a formation energy of −0.747 eV per atom and 20.4 Å³ per atom, and is listed with 5 atoms in its primitive cell. On its own mesh of k-points, that structure's gap is zero in r²SCAN.", "No lower state came from starting with parallel or opposed spins."]}, "run_times": {"relaxation_and_ground_state": ["The learned potential PET-MAD, first guess at the structure, which DFT may not use (20 atoms): 13 s on 4 vCPUs (AMD EPYC).", "r²SCAN single point, 4 runs (20 atoms): from 23 s (96 k-points, light settings) to 53 s (30 k-points, spin-polarised) on 4 vCPUs (Intel Xeon), summing to 2.6 min.", "r²SCAN single point, 9 runs: from 12 s (20 atoms, 96 k-points, spin-polarised, light settings) to 63 s (40 atoms, 48 k-points, spin-polarised, light settings) on 16 vCPUs (Intel Xeon), summing to 4.1 min.", "r²SCAN relaxation, 2 runs (20 atoms): 12 s (40 k-points, 6 steps) and 26 s (108 k-points, 5 steps) on 16 vCPUs (Intel Xeon).", "r²SCAN single point with band energies (20 atoms, 120 k-points, bands at 135 k-points): 31 s on 16 vCPUs (Intel Xeon).", "Together these used 95 vCPU-minutes."]}}